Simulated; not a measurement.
{"material": "ZrNCl on MoS₂", "family": "stacked monolayers of unlike semiconductors", "design": {"first": "MoS2", "second": "ZrNCl"}, "what": "The band offsets of one monolayer on another. The barrier for an electron is the second sheet's conduction edge less the first's, and for a hole the first's valence edge less the second's. Where a sheet's two faces are of different elements, the one named last faces the other sheet. A polar sheet's free structure may be given either way up. No sheet's stability was tested. Structures are Cartesian, in Å.", "method": "Each free sheet is relaxed in r²SCAN+rVV10 within its structure type, after a rough relaxation in PBEsol. Its band edges against the vacuum are HSE06's, with r²SCAN's shift by spin–orbit coupling. A slightly strained common cell, relaxed in r²SCAN+rVV10, adds the dipole that joining makes. It stands for a twisted or incommensurate stack, on which the spacing and binding depend. The sheets' mixing of states and screening of each other are left out, as are excitons, and an alloy is one ordered cell. All is in VASP, without spin polarisation.", "check_against_measurements": {"summary": "No barrier for electrons was scored against a measurement in this family. Five between dichalcogenides of Mo, W or Pt were missed by 0.07 eV on average (Baranowski 2017, Li 2021, Catanzaro 2023, Zhao 2024, Zhang 2025). The one that was found for another sheet, from MoS₂ into BN, is converted from two measurements for holes that disagree (Xing 2020, Huberich 2026), and the calculation is 1.3 eV under their mean. The barrier for holes failed its check, mostly through doubtful measurements that it missed by up to 2.8 eV, as from WSe₂ into SnS₂ (Zribi 2019). It was 0.4 to 0.5 eV too small into BN from three dichalcogenides (Ulstrup 2019, Sushko 2020, Magorrian 2022), and 0.4 too large from MoSe₂ into PbI₂ (Xiao 2020). From WS₂ into GaS it is 0.97 eV, against 0.58 for stoichiometric GaS and 0.92 for a sulphur-poor film (Lu 2021). The least change below is a guess from those misses. No binding energy was checked.", "properties": {"barrier for electrons": {"bar": "unchecked", "least_change_taken_as_resolved": "0.6 eV"}}, "failed": {"barrier for holes": "an error in a change of 1.12 eV, against a bar of 0.35 and 1.07 for predicting no change, mostly through three doubtful measurements among nine"}}, "caution": "Some of these results are doubtful; see the notes after them.", "first": {"name": "MoS2", "formula": "MoS2", "structure_type": "trigonal prisms, like MoS₂", "edges_against_the_facing_vacuum_eV": {"r2SCAN": {"valence": -6.111, "conduction": -4.344}, "HSE06": {"valence": -6.361, "conduction": -4.207}, "HSE06_with_spin_orbit_shift": {"valence": -6.286, "conduction": -4.212}}, "edges_in_this_cell's_zone": ["K", "K"], "gap_eV": 2.074, "least_direct_gap_eV": 2.074, "vacuum_rise_from_far_to_facing_side_eV": 0.0, "before_relaxing": {"symbols": ["S", "Mo", "S"], "cell": [[3.1571, 0.0, 0.0], [-1.57855, 2.734129, 0.0], [0.0, 0.0, 17.153204]], "positions": [[-0.0, 1.822753, 7.0], [0.0, 0.0, 8.576602], [-0.0, 1.822753, 10.153204]]}, "relaxed": {"symbols": ["S", "Mo", "S"], "cell": [[3.174149, 0.0, 0.0], [-1.587075, 2.748894, 0.0], [0.0, 0.0, 17.111484]], "positions": [[-0.0, 1.832596, 7.0], [-0.0, 0.0, 8.555742], [-0.0, 1.832596, 10.111484]]}}, "second": {"name": "ZrNCl", "formula": "ZrNCl", "structure_type": "like β-ZrNCl", "edges_against_the_facing_vacuum_eV": {"r2SCAN": {"valence": -6.923, "conduction": -4.716}, "HSE06": {"valence": -7.365, "conduction": -4.481}, "HSE06_with_spin_orbit_shift": {"valence": -7.365, "conduction": -4.483}}, "edges_in_this_cell's_zone": ["Γ", "K"], "gap_eV": 2.881, "least_direct_gap_eV": 3.187, "vacuum_rise_from_far_to_facing_side_eV": -0.0, "before_relaxing": {"symbols": ["Cl", "Zr", "N", "N", "Zr", "Cl"], "cell": [[3.62, 0.0, 0.0], [-1.81, 3.135012, 0.0], [0.0, 0.0, 20.143708]], "positions": [[1.81, 1.045004, 7.0], [0.0, 0.0, 8.771854], [-0.0, 2.090008, 9.221854], [0.0, 0.0, 10.921854], [-0.0, 2.090008, 11.371854], [1.81, 1.045004, 13.143708]]}, "relaxed": {"symbols": ["Cl", "Zr", "N", "N", "Zr", "Cl"], "cell": [[3.605669, 0.0, 0.0], [-1.802835, 3.122601, 0.0], [0.0, 0.0, 20.232315]], "positions": [[1.802835, 1.040867, 7.0], [0.0, -0.0, 8.803427], [0.0, 2.081734, 9.259078], [0.0, -0.0, 10.973237], [0.0, 2.081734, 11.428889], [1.802835, 1.040867, 13.232315]]}}, "alignment": "type II, with electrons in ZrNCl and holes in MoS₂, 1.71 eV apart", "barriers_from_first_into_second_eV": {"electron": -0.36, "hole": 1.168}, "stack": {"principal_strains": [[-0.0081, -0.0081], [0.0083, 0.0083]], "spacing_A": 3.336, "rigid_binding_meV_per_A2": 14.72, "rise_of_second_sheet_by_the_dipole_eV": -0.088, "before_relaxing": {"symbols": ["S", "Mo", "S", "S", "Mo", "S", "S", "Mo", "S", "S", "Mo", "S", "Cl", "Zr", "N", "N", "Zr", "Cl", "Cl", "Zr", "N", "N", "Zr", "Cl", "Cl", "Zr", "N", "N", "Zr", "Cl"], "cell": [[6.296961, 0.0, 0.0], [-3.148481, 5.453329, 0.0], [0.0, 0.0, 26.682799]], "positions": [[0.0, 1.817776, 7.0], [0.0, 0.0, 8.555742], [0.0, 1.817776, 10.111484], [-1.57424, 4.544441, 7.0], [-1.574241, 2.726664, 8.555742], [-1.57424, 4.544441, 10.111484], [3.14848, 1.817776, 7.0], [3.14848, 0.0, 8.555742], [3.14848, 1.817776, 10.111484], [1.57424, 4.544441, 7.0], [1.57424, 2.726664, 8.555742], [1.57424, 4.544441, 10.111484], [1.359493, 1.987777, 19.682799], [3.45848, 1.987776, 17.879372], [2.408987, 0.17, 17.423721], [3.45848, 1.987776, 15.709562], [2.408987, 0.17, 15.25391], [1.359493, 1.987777, 13.450484], [-1.788988, 3.805553, 19.682799], [0.31, 3.805552, 17.879372], [-0.739494, 1.987776, 17.423721], [0.31, 3.805552, 15.709562], [-0.739494, 1.987776, 15.25391], [-1.788988, 3.805553, 13.450484], [4.507973, 0.17, 19.682799], [0.31, 0.17, 17.879372], [2.408986, 3.805553, 17.423721], [0.31, 0.17, 15.709562], [2.408986, 3.805553, 15.25391], [4.507973, 0.17, 13.450484]]}, "relaxed": {"symbols": ["S", "Mo", "S", "S", "Mo", "S", "S", "Mo", "S", "S", "Mo", "S", "Cl", "Zr", "N", "N", "Zr", "Cl", "Cl", "Zr", "N", "N", "Zr", "Cl", "Cl", "Zr", "N", "N", "Zr", "Cl"], "cell": [[6.296961, 0.0, 0.0], [-3.148481, 5.453329, 0.0], [0.0, 0.0, 26.658175]], "positions": [[-0.000722, 1.818334, 7.000749], [-0.000994, 0.000757, 8.563836], [-0.003949, 1.817864, 10.131562], [-1.573932, 4.545404, 7.0], [4.722006, 2.727858, 8.565232], [-1.572834, 4.549511, 10.123439], [3.148604, 1.818351, 7.000951], [3.150287, 0.001292, 8.56434], [3.149884, 1.818475, 10.134354], [1.574292, 4.543413, 7.000344], [1.573893, 2.724609, 8.565922], [1.575157, 4.5398, 10.12744], [1.358435, 1.987558, 19.658164], [3.45882, 1.987231, 17.862117], [2.408837, 0.169489, 17.414968], [3.458024, 1.987342, 15.705897], [2.4107, 0.170516, 15.25751], [1.361135, 1.988676, 13.460889], [-1.78999, 3.805408, 19.658175], [0.31041, 3.804999, 17.861582], [-0.739456, 1.98767, 17.414863], [0.310803, 3.805815, 15.703547], [-0.738726, 1.988032, 15.257109], [-1.791605, 3.797996, 13.469527], [4.506951, 0.169757, 19.65816], [0.310378, 0.169498, 17.861516], [2.408964, 3.805566, 17.415041], [0.31052, 0.17016, 15.703398], [2.410817, 3.805112, 15.257534], [4.506565, 0.175676, 13.463879]]}}, "notes_on_the_results": {"warnings": ["One barrier is too near zero for this method to settle the type of alignment."]}, "run_times": ["r²SCAN+rVV10 relaxation of a free sheet in VASP, on 10×10 k-points (3 atoms): 214 s on 16 vCPUs (AMD EPYC).", "r²SCAN and HSE06 bands of a free sheet in VASP, on 18×18 k-points, 2 runs (3 to 6 atoms): 207 to 616 s each on 16 vCPUs (AMD EPYC).", "r²SCAN bands of a free sheet with spin–orbit coupling in VASP, on 36×36 k-points, 2 runs (3 to 6 atoms): 238 to 454 s each on 16 vCPUs (AMD EPYC).", "r²SCAN+rVV10 relaxation of a free sheet in VASP, on 9×9 k-points (6 atoms): 599 s on 16 vCPUs (AMD EPYC).", "r²SCAN+rVV10 search for the stack's spacing in VASP, on 4×4 k-points (30 atoms): 366 s on 16 vCPUs (AMD EPYC).", "r²SCAN+rVV10 relaxation of the stack in VASP, on 4×4 k-points (30 atoms): 1,022 s on 16 vCPUs (Intel Xeon).", "r²SCAN+rVV10 energy and dipole of the stack in VASP, on 4×4 k-points (30 atoms): 477 s on 16 vCPUs (Intel Xeon).", "r²SCAN+rVV10 energy and dipole of the stack's lower sheet in VASP, on 4×4 k-points (12 atoms): 279 s on 16 vCPUs (Intel Xeon).", "r²SCAN+rVV10 energy and dipole of the stack's upper sheet in VASP, on 4×4 k-points (18 atoms): 271 s on 16 vCPUs (Intel Xeon)."]}